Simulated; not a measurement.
{"formula": "Pd3Cu2Zn4", "space_group": "C2/m", "property": "plasma frequency and Fermi velocity", "method": {"name": "r²SCAN", "program": "The DFT code and BoltzTraP2 26.3.1", "known_error": "In our tests on 28 metals, its plasma frequencies missed the measured ones by 13% in the median and were mostly too high, most of all in the magnets Fe and FeSn, at 1.7 and 2.6 times the measured."}, "notes": ["BoltzTraP2 interpolated the bands from 3682 irreducible k-points. The sums over the Fermi surface are at 300 K, without spin–orbit coupling. The plasma frequency is Drude's, unscreened. All electrons are taken to have one mean free path λ, which isn't calculated. Correlations that make electrons heavier are left out."], "structure": {"cell": {"a": 8.198, "b": 3.851, "c": 7.954, "beta": 104.33}, "sites": [["Pd", "2a", 0, 0, 0], ["Pd", "4i", 0.3307, 0, 0.4248], ["Cu", "4i", 0.3355, 0, 0.7809], ["Zn", "4i", 0.0079, 0, 0.3372], ["Zn", "4i", 0.334, 0, 0.1072]], "relaxed_in": "r²SCAN", "starting_structure": "a calculated one from the Alexandria database"}, "values": {"plasma_frequency_eV": 7.19, "rms_fermi_velocity_1e5_m_per_s": 9.92, "resistivity_times_mean_free_path_1e-16_ohm_m2": 9.74, "lowest_plasma_frequency_eV": 6.35, "highest_plasma_frequency_eV": 7.97, "resistivity_times_mean_free_path_along_best_axis_1e-16_ohm_m2": 8.14, "resistivity_times_mean_free_path_along_worst_axis_1e-16_ohm_m2": 12.5}, "ground_state": {"method": "r²SCAN", "program": "dft", "energy_above_hull_meV_per_atom": 75, "magnetic_order": "none"}, "notes_on_the_results": {"notes": ["The plasma frequency is 7.97 eV at 15° from a, 7.16 along b and 6.35 at 15° from the normal to the ab plane, with a root mean square of 7.19. On their own k-mesh, these sums have 0.27 states per eV and atom at the Fermi level.", "The resistivity times λ is 8.14 × 10⁻¹⁶ Ω m² at 13° from a, 9.51 along b and 12.5 at 13° from the normal to the ab plane, with a harmonic mean of 9.74."]}, "run_times": {"this_property": ["r²SCAN single point with band energies, 9 runs (9 atoms, 384 k-points): from 8 s (bands at 164 k-points) to 26 s (bands at 1,214 k-points) on 16 vCPUs (AMD EPYC), summing to 2.7 min.", "BoltzTraP2, band interpolation and Boltzmann transport, 3 runs (9 atoms, 6 bands): from 12 s (513 irreducible k-points) to 19 s (1,214 irreducible k-points) on 4 vCPUs (Intel Xeon), summing to 44 s.", "BoltzTraP2, band interpolation and Boltzmann transport (9 atoms, 6 bands, 3,682 irreducible k-points): 39 s on 32 vCPUs (AMD EPYC).", "Together these used 67 vCPU-minutes."]}}